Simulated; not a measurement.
{"formula": "ZnBeSi2N4", "space_group": "I-4", "property": "point defect", "of": {"defect": "N vacancy"}, "method": {"name": "DD-RSH-CAM supercell at one k-point, with the atoms held where r²SCAN left them after a search in PBEsol, and corrected for its size", "program": "VASP 6.6.1, with our DFT code for the band gap and the permittivities, and pydefect 0.10.1 for the correction", "known_error": "Seven anion vacancies' levels were 0.2 eV from measured ones on average."}, "notes": ["Charges from +3 to −3 were calculated, in a supercell of 96 atoms whose images lie 9.9 Å apart. There, at one mean-value k-point, away from Γ, VASP relaxed 19 defect structures with PBEsol, and then, with r²SCAN, the best at each charge that the defect held. A relaxation stops, often at its first step in the second functional, once it is predicted to gain under 4 meV more in the first or 8 meV in the second, and that gain is counted. One that runs out of steps may have up to 50 meV left. The size correction (after Kumagai and Oba) uses a static permittivity of 8.7 to 9.1 by axis.", "The remaining notes are on the crystal's structure and ground state.", "The gap in r²SCAN is typically 20 to 30% too narrow, by our tests."], "structure": {"cell": {"a": 4.24, "c": 8.256}, "sites": [["Zn", "2a", 0, 0, 0], ["Be", "2c", 0, 0.5, 0.25], ["Si", "2b", 0, 0, 0.5], ["Si", "2d", 0, 0.5, 0.75], ["N", "8g", 0.219, 0.2311, 0.6336]], "relaxed_in": "r²SCAN", "starting_structure": "a calculated one from the Open Quantum Materials Database"}, "values": {"host_band_gap_eV": 5.6, "stable_charges": [3, 1, 0, -1], "further_charges_may_be_stable": true, "transition_levels": [{"charges": "+3/+1", "above_valence_band_eV": 1.16, "below_conduction_band_eV": 4.43}, {"charges": "+1/0", "above_valence_band_eV": 4.23, "below_conduction_band_eV": 1.37}, {"charges": "0/-1", "above_valence_band_eV": 4.95, "below_conduction_band_eV": 0.65}]}, "ground_state": {"method": "r²SCAN", "program": "our DFT code", "energy_above_hull_meV_per_atom": 51, "magnetic_order": "none"}, "notes_on_the_results": {"notes": ["VASP then ran DD-RSH-CAM on seven of the defect's structures and on the perfect cell, with the atoms held. Those are the states that were stable in r²SCAN or might become so, and the hybrid hasn't tested any other charge. The valence-band top is the perfect cell's highest level, moved by r²SCAN's step from its k-point to the true top, and the gap of 5.6 eV is DD-RSH-CAM's by our DFT code. DD-RSH-CAM's share of exact exchange falls from 100% at short range to 22% at long range, which is the inverse of the crystal's electronic permittivity, and is half way between at 0.3 Å.", "As the Fermi level rises through the gap, the defect's charge goes from +3 to +1, then 0, then −1. (+3/+1) lies 1.16 eV above the valence-band top and 4.43 eV below the conduction-band bottom. It takes more than one electron at once, but there the charge +2 lies 0.05 eV higher, so near that a negative U isn't shown. (+1/0) lies 4.23 eV above the valence-band top and 1.37 eV below the conduction-band bottom. (0/−1) lies 4.95 eV above the valence-band top and 0.65 eV below the conduction-band bottom.", "Counting from the valence-band top, the study from r²SCAN's energies, in HSE06's gap of 4.8 eV, has (+3/+1) at 0.67 eV; (+1/0) at 3.75 eV; (0/−1) at 4.49 eV. That puts (+3/+1) 4.12 eV, (+1/0) 1.04 eV and (0/−1) 0.29 eV below HSE06's conduction-band bottom.", "At a charge of +3, its 2 nearest Si (at first 1.75 Å away) move about 0.45 Å outwards, its nearest Be (at first 1.82 Å away) moves about 0.45 Å outwards, and its nearest Zn (at first 1.98 Å away) moves about 0.2 Å outwards. At a charge of +1, its 2 nearest Si (at first 1.75 Å away) move about 0.05 Å outwards, its nearest Be (at first 1.82 Å away) moves about 0.4 Å outwards, and its nearest Zn (at first 1.98 Å away) moves about 0.2 Å inwards. At a charge of 0, with one unpaired electron and 49% of the atoms' spin on two Si, its 2 nearest Si (at first 1.75 Å away) move about 0.05 Å outwards, its nearest Be (at first 1.82 Å away) moves about 0.3 Å outwards, and its nearest Zn (at first 1.98 Å away) moves about 0.4 Å inwards. At a charge of −1, its 2 nearest Si (at first 1.75 Å away) move by under 0.05 Å on average, its nearest Be (at first 1.82 Å away) moves about 0.15 Å outwards, and its nearest Zn (at first 1.98 Å away) moves about 0.55 Å inwards."]}, "run_times": {"this_property": ["Our DFT code, r²SCAN DFPT permittivity and Born charges with their ground state (8 atoms, 128 k-points, further k-points of its own for the field's response): 13 s on 4 vCPUs (AMD EPYC).", "Our DFT code, RPA@r²SCAN dielectric matrix at one q-point with its ground state (8 atoms, 9 k-points, 666 empty bands, 150 eV screening cutoff): 22 s on 4 vCPUs (Intel Xeon).", "Our DFT code, DD-RSH-CAM single point (8 atoms, 75 k-points): 11 s on 16 vCPUs (AMD EPYC).", "Our DFT code, DD-RSH-CAM's screened stand-in single point with band energies (8 atoms, 75 k-points, bands at 3 k-points): 25 s on 16 vCPUs (AMD EPYC).", "Our DFT code, r²SCAN single point (8 atoms, 128 k-points): 6 s on 4 vCPUs (Intel Xeon Platinum 8259CL).", "Our DFT code, HSE06 single point with band energies (8 atoms, 75 k-points, bands at 3 k-points): 19 s on 16 vCPUs (AMD EPYC).", "Our DFT code, r²SCAN single point with band energies (8 atoms, 245 k-points, bands at 4 k-points): 7 s on 4 vCPUs (AMD EPYC).", "Our DFT code, r²SCAN DFPT Γ-point phonons, permittivity and Born charges with their ground state (8 atoms, 128 k-points, further k-points of its own for the field's response): 12 s on 16 vCPUs (AMD EPYC).", "pydefect, finite-size charge corrections, 28 runs: 2 to 4 s each on 4 vCPUs, summing to 72 s.", "Its runs, timed or not, include those on the perfect crystal, and the semilocal search for the defect's structures."]}}